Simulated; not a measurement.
{"material": "amorphous Hf₃₆La₂₆Si₂₆Ti₁₂ oxide", "nominal_atomic_percent": {"Hf": 12.54, "La": 9.06, "O": 65.16, "Si": 9.06, "Ti": 4.18}, "how_its_cells_were_made": "The learned potential PET-MAD-S 1.6 cooled 6 melts of about 100 atoms (starting temperature 4300 to 4500 K) at 94 to 99 K/ps, with its pressure corrected to DFT's, to 45% of their starting temperature, and then to 300 K in a few ps. VASP, in r²SCAN+rVV10 without spin, then relaxed each glass's atoms and volume at 0 K. Springs kept the hot anions from pairing. So fast a quench leaves more disorder than a real glass has, and the composition may really crystallise or unmix.", "cell": "Number 4 of 6. One cell's values scatter about the glass's.", "atoms_in_the_cell": {"Hf": 13, "La": 8, "O": 64, "Si": 9, "Ti": 4}, "structure": {"method": "A learned potential's quench, last relaxed in r²SCAN+rVV10 by our DFT code.", "cubic_cell_side_angstrom": 10.974, "positions_angstrom": {"Hf": [[5.6, 0.72, 6.59], [6.84, 8.85, 7.17], [10.7, 4.93, 10.68], [0.88, 1.56, 9.83], [4.85, 5.54, 5.03], [5.57, 10.56, 1.42], [4.08, 10.55, 9.39], [8.67, 6.93, 9.52], [1.75, 0.01, 1.54], [7.61, 3.13, 5.52], [10.92, 2.56, 2.61], [6.64, 8.72, 3.87], [9.62, 10.96, 4.09]], "La": [[4.41, 1.92, 3.45], [8.0, 5.12, 1.63], [10.65, 2.99, 6.7], [3.55, 9.11, 4.83], [1.3, 8.16, 9.81], [8.8, 8.79, 1.31], [2.85, 4.25, 8.11], [7.4, 3.09, 9.15]], "O": [[9.73, 6.25, 5.91], [6.74, 5.14, 5.59], [5.57, 5.72, 1.07], [2.16, 2.62, 5.78], [4.98, 1.12, 10.55], [9.47, 8.9, 9.96], [7.32, 7.23, 0.02], [4.86, 8.2, 6.74], [7.57, 0.01, 0.69], [1.47, 5.89, 0.1], [1.8, 10.16, 6.24], [8.73, 4.92, 9.94], [10.23, 10.0, 5.7], [2.75, 2.62, 10.04], [10.01, 0.59, 9.54], [3.41, 7.52, 0.76], [4.49, 3.24, 1.05], [4.34, 5.61, 7.0], [0.8, 7.79, 6.47], [3.62, 0.41, 1.74], [3.81, 1.11, 7.82], [7.94, 6.97, 3.18], [0.37, 0.61, 3.22], [5.15, 7.1, 9.53], [2.96, 4.78, 4.74], [6.4, 10.17, 5.58], [7.47, 7.81, 5.5], [10.36, 8.85, 3.21], [9.1, 1.51, 2.39], [10.29, 4.03, 1.38], [3.12, 5.2, 2.03], [5.74, 2.41, 5.27], [4.97, 7.28, 4.16], [9.12, 1.73, 5.1], [8.37, 10.03, 7.88], [10.56, 6.63, 8.53], [0.24, 3.45, 9.35], [2.13, 2.76, 3.09], [3.84, 0.48, 5.35], [5.26, 4.34, 3.27], [5.07, 3.55, 9.41], [0.28, 3.72, 4.36], [9.84, 6.66, 0.44], [8.62, 3.79, 7.1], [7.06, 1.82, 7.28], [7.7, 2.8, 0.55], [2.51, 6.42, 8.67], [0.74, 1.68, 0.91], [6.37, 1.37, 2.34], [0.05, 9.63, 8.15], [0.68, 9.21, 1.02], [6.32, 8.64, 1.76], [3.16, 8.93, 8.65], [1.34, 7.03, 2.48], [8.43, 4.4, 3.96], [7.45, 7.22, 8.09], [5.66, 10.32, 8.16], [2.09, 10.87, 10.37], [4.95, 9.44, 10.81], [8.06, 10.02, 3.33], [0.87, 5.04, 6.87], [5.09, 10.04, 3.35], [1.12, 1.37, 7.8], [2.01, 9.49, 3.1]], "Si": [[1.9, 3.62, 4.46], [7.75, 1.46, 1.45], [4.32, 2.61, 10.51], [2.37, 6.44, 1.34], [0.0, 6.39, 6.94], [0.41, 9.38, 6.58], [9.59, 10.14, 8.88], [0.8, 8.56, 2.55], [4.62, 4.68, 1.82]], "Ti": [[8.23, 6.13, 4.86], [5.44, 7.55, 0.3], [4.07, 7.24, 8.11], [2.48, 0.93, 6.59]]}}, "density": {"method": "The volume that VASP's r²SCAN+rVV10 gave after the learned potential's quench.", "known_error": "It was 4% from the measured density (root mean square) in 45 oxide glasses and dense films.", "g_per_cm3": 6.16}, "thermal_conductivity": {"method": "Calculated by the harmonic theory of Allen and Feldman, in r²SCAN+rVV10 without spin, by our plane-wave PAW DFT code. That relaxed the cell's atoms again at its volume, to 0.003 eV/Å, and found its force constants by perturbation theory, at 500 eV and Γ. They were interpolated to 4×4×4 wavevectors, with the long-ranged forces of the Born charges. A mode's diffusivity sums its couplings to the others by the heat flux, and we gave that sum's delta function a Gaussian's standard deviation of 1.2 meV, which is four spacings of the lower half of the modes. The modes have Bose–Einstein statistics, and the structure is frozen at every temperature. Anharmonicity, the long free paths of sound waves, any electrons' heat and a film's interfaces are left out.", "known_error": "It usually reads low, and it failed its check on films. For about 55 bulk oxide glasses at room temperature, it gave a median 0.8 of the measured value, and 0.65 to 1.1 for eight in ten. About a quarter of those were measured as diffusivities, which we multiplied by our own heat capacities. For 19 oxide and nitride films the median was 0.8 too, but that range was 0.5 to 1.6, and it predicted the changes between one laboratory's films no better than assuming none. In–Zn and In–Ga–Zn oxides read 0.45 to 0.75, and no oxide of Hf or Zr could be checked. Other temperatures are nearly unchecked, and the cold values can be much lower still, as Si₃N₄'s was at 100 K.", "at_300_k_w_per_m_k": 0.692, "along_x_y_and_z_at_300_k_w_per_m_k": [0.689, 0.697, 0.69], "by_temperature_w_per_m_k": {"100 K": 0.347, "150 K": 0.476, "200 K": 0.572, "250 K": 0.641, "300 K": 0.692, "400 K": 0.756, "500 K": 0.793, "600 K": 0.816}}, "dielectric_response": {"method": "Perturbation theory in r²SCAN+rVV10 by our DFT code, on a shifted 2×2×2 mesh, with the ions' part from the harmonic modes at Γ. One soft mode can dominate that part in a cell.", "known_error": "These weren't themselves checked against measurements. In 356 oxide cells both constants were a median 2% above those of a method in VASP, whose static constant erred by about 25% against measured oxides. That one was 1.6 to 1.8 times too high for five of nine films with much La or Zr, and only 0.4 to 0.6 of the four highest measured constants, those of Nb₂O₅, SrTa₂O₆, LaLuO₃ and a bismuth borate.", "electronic_dielectric_constant": 3.81, "static_dielectric_constant": 15.6, "mean_born_charges_e": {"Hf": 4.89, "La": 4.21, "O": -2.31, "Si": 3.49, "Ti": 4.75}}, "run_times": ["r²SCAN+rVV10 relaxation, perturbation theory with a field and Allen–Feldman sums in our DFT code (98 atoms): 660 s on 16 vCPUs (AMD EPYC)."]}